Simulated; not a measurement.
{"formula": "Ba5Ho8Zn4O21", "space_group": "I4/m", "property": "refractive index and optical absorption", "method": {"name": "r²SCAN by independent particles, moved to HSE06's gap, without excitons, local fields, phonons or spin–orbit coupling", "program": "our DFT code", "known_error": "We have no test with 4f electrons held in the core, and in our tests on 54 other crystals with direct gaps over 1.2 eV, it missed the refractive index measured below the gap by 3% on average."}, "notes": ["The 4f electrons of Ho are held in the core, so every transition from or to them is missing, and the real crystal can absorb light below these onsets.", "Coordinates of k are in the reciprocal axes of the conventional cell.", "The remaining notes are on the crystal's structure and ground state.", "Ho is calculated as trivalent, with its 4f electrons held in the core, so their moment and levels are left out. Its PAW file is pslibrary's, regenerated with an added f projector that was set by agreement with VASP.", "The gap in r²SCAN is usually too narrow, but the 4f levels that are left out, above all Pr's and Tb's, can really lie inside a wide gap, and make the real one narrower still."], "structure": {"cell": {"a": 13.69, "c": 5.68}, "sites": [["Ba", "2a", 0, 0, 0], ["Ba", "8h", 0.1395, 0.4645, 0], ["Ho", "8h", 0.1679, 0.7526, 0], ["Ho", "8h", 0.3574, 0.5881, 0], ["Zn", "8h", 0.0405, 0.2503, 0], ["O", "2b", 0, 0, 0.5], ["O", "8h", 0.0378, 0.629, 0], ["O", "16i", 0.0479, 0.8223, 0.2497], ["O", "16i", 0.1478, 0.2579, 0.2474]], "relaxed_in": "r²SCAN", "starting_structure": "a measured one from the Crystallography Open Database"}, "values": {"refractive_index_at_long_wavelengths": 1.98, "electronic_permittivity": 3.91, "refractive_index_at_589_nm": 2.01, "refractive_index_at_589_nm_by_polarisation": {"across c": 2.01, "along c": 2.0}, "birefringence_at_long_wavelengths": 0.01, "birefringence_at_589_nm": 0.011, "abbe_number": 43, "onset_of_direct_absorption_at_1_per_μm_eV": 5.45, "onset_above_band_gap_eV": 0.56, "onset_of_direct_absorption_at_10_per_μm_eV": 6.02, "direct_absorption_at_589_nm_per_μm": 0, "efficiency_of_an_ideal_solar_cell_0.5_μm_thick_by_direct_absorption_percent": 0.0}, "ground_state": {"method": "r²SCAN", "program": "our DFT code", "energy_above_hull_meV_per_atom": 0, "magnetic_order_without_4f_moments": "none"}, "notes_on_the_results": {"notes": ["Every transition is moved up by 1.03 eV, which makes the least direct gap 4.96 eV, as in HSE06. The band gap in HSE06 is 4.90 eV, and without phonons nothing is absorbed between the two.", "The transition across r²SCAN's least direct gap, at the zone-boundary point k = (0.5, 0.5, 0), is forbidden or nearly so: its Kane energy 2|p|²/m is under 0.01 eV. The first transition at that point whose mean Kane energy is 1 eV or more lies 1.45 eV higher.", "Direct absorption that is under 1 per μm, but can still matter in a thick piece, begins at the least direct gap of 4.96 eV.", "Some polarisation reaches 1 per μm at 5.34 eV, and at 5.48 eV all of them do, a spread of 0.14 eV. By axis, it is first reached at 5.48 eV across c and 5.34 eV along c.", "Up to 12 eV, the mean ε₂, smoothed by 0.1 eV, has a peak of 5.4 at 9.2 eV.", "The onsets share the error of HSE06's gap. In our tests on crystals other than halides to which it gave 4 to 6 eV, HSE06 missed 14 measured band gaps by 0.4 eV on average, nearly always too narrow, and 28 edges of absorption by as much, either way."]}, "run_times": {"this_property": ["Our DFT code, HSE06 single point with band energies (38 atoms, 24 k-points, bands at 1 k-point): 5.0 min on 16 vCPUs (AMD EPYC).", "Our DFT code, r²SCAN single point with independent-particle optics (38 atoms, 45 k-points, 335 bands, k·p interpolation between the k-points): 67 s on 16 vCPUs (AMD EPYC).", "Our DFT code, r²SCAN single point with independent-particle optics (38 atoms, 45 k-points, 1 k-point for the optics, 131 empty bands): 22 s on 16 vCPUs (AMD EPYC).", "Together these used 1.7 vCPU-hours."]}}